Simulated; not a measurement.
{"formula": "SrMg2Sb2", "space_group": "P-3m1", "property": "point defect", "of": {"defect": "Mn on Mg's site"}, "method": {"name": "r²SCAN+rVV10 supercell at one k-point, searched from several starting structures in PBEsol, corrected for its size, and set against HSE06's band edges", "program": "VASP 6.6.1, with our DFT code for the band edges and the permittivity, and pydefect 0.10.1 for the correction", "known_error": "Twenty-nine levels of Ti to Cu, nearly all in tetrahedral semiconductors, were 0.2 eV from measured ones on average, but both in gaps of over 3.5 eV were 0.8 too high; formation energies were 0.5 eV off for Schottky and Frenkel pairs, nearly all in halides, and a like calculation of neutral oxygen vacancies was 0.8 eV off."}, "notes": ["Charges from +3 to −3 were calculated, in a supercell of 50 atoms whose images lie 11.3 Å apart. There, at one mean-value k-point, away from Γ, VASP relaxed 38 defect structures with PBEsol, and then, with r²SCAN+rVV10, the best at each charge that the defect held. A relaxation stops, often at its first step in the second functional, once it is predicted to gain under 4 meV more in the first or 8 meV in the second, and that gain is counted. One that runs out of steps may have up to 50 meV left. The size correction (after Kumagai and Oba) uses a static permittivity of 13.2 to 14.6 by axis.", "Where Mn has a partly filled d or f shell, its levels are less sure, since r²SCAN misplaces such a shell.", "The remaining notes are on the crystal's structure and ground state.", "The gap in r²SCAN+rVV10 is typically 20 to 30% too narrow, by our tests.", "With spin–orbit coupling a gap in r²SCAN+rVV10 is usually too narrow, so it needn't be nearer the real one than the gap without."], "caution": "Some of these results are doubtful; see the notes after them.", "values": {"host_band_gap_eV": 1.5, "stable_charges": [0], "transition_levels": [], "formation_energy_with_fermi_level_at_valence_band_top_eV": {"+2": 0.79, "0": 0.12, "-1": 1.7, "-2": 3.52}, "formation_energy_with_fermi_level_in_mid_gap_eV": 0.12, "growth_for_these_energies": {"favours_the_defect": "most", "chemical_potentials_from_elements_at_0_K_eV": {"Mn": -0.03, "Mg": -0.71}, "in_equilibrium_with": ["solid SrMn₂Sb₂ from the Materials Project"]}, "unpaired_electrons": {"0": 5}}, "structure": {"cell": {"a": 4.708, "c": 7.821}, "sites": [["Sr", "1a", 0, 0, 0], ["Mg", "2d", "1/3", "2/3", 0.3723], ["Sb", "2d", "1/3", "2/3", 0.7429]], "relaxed_in": "r²SCAN+rVV10", "starting_structure": "a measured one from the Crystallography Open Database"}, "ground_state": {"method": "r²SCAN+rVV10", "program": "our DFT code", "energy_above_hull_meV_per_atom": 0, "magnetic_order": "none"}, "notes_on_the_results": {"notes": ["Aligned by the mean electrostatic potential, HSE06's valence-band top lies 0.18 eV below r²SCAN+rVV10's, and its conduction-band bottom 0.04 eV above r²SCAN+rVV10's, whose gap is 1.28 eV with the supercell's settings. These values leave out spin–orbit coupling, which narrows the ground state's gap by 0.21 eV. Unless it is said below, a deep level stays put while those edges move, so its depth changes by that edge's shift.", "The defect is neutral at every Fermi level, with no level in the gap. No positive state was found to be stable in the gap (though the crossing (+2/0) lies only 0.33 eV inside the valence band). No negative state was found to be stable in the gap (though the crossing (0/−1) lies only 0.08 eV inside the conduction band).", "At a charge of 0, with five unpaired electrons and 98% of the atoms' spin on one Mn, it has 4 Sb at 2.83 Å and 3 Mg at 3.33 Å, where Mg had 4 Sb at 2.86 to 2.90 Å and 3 Mg at 3.37 Å.", "With the Fermi level at the valence-band top, the formation energy is 1.75 eV at a charge of +3. By these runs that charge is never stable, and in a larger cell the defect may not keep it.", "Elemental Mn is taken as antiferromagnetic, body-centred cubic δ-Mn. That came out below α-Mn, the real form at room temperature, in the collinear magnetic orders that we calculated.", "At a charge of +2, −1 and −2, where it isn't stable, the last carriers may be the band's own, which only so small a cell holds near the defect. Only the nearest neighbours are listed, so longer bonds may be left out."]}, "run_times": {"this_property": ["Our DFT code, r²SCAN single point, 2 runs (5 atoms): 5 s (75 k-points) and 7 s (288 k-points) on 4 vCPUs (AMD EPYC).", "Our DFT code, r²SCAN single point with band energies, 2 runs (5 atoms, 75 k-points): 6 s (bands at 22 k-points) and 9 s (bands at 68 k-points) on 4 vCPUs (AMD EPYC).", "Our DFT code, HSE06 single point with band energies (5 atoms, 144 k-points, bands at 1 k-point): 16 s on 16 vCPUs (AMD EPYC).", "Our DFT code, r²SCAN single point with band energies (5 atoms, 144 k-points, bands at 4 k-points): 3 s on 4 vCPUs (AMD EPYC).", "Our DFT code, r²SCAN DFPT Γ-point phonons, permittivity and Born charges with their ground state (5 atoms, 144 k-points, 405-point k-mesh for the density and further k-points of its own for the field's response): 48 s on 16 vCPUs (Intel Xeon).", "pydefect, finite-size charge corrections, 41 runs: 1 to 5 s each on 4 vCPUs, summing to 1.8 min.", "Its runs, timed or not, include those on the perfect crystal, and any on an element, but not those behind its hull of competing phases."]}}